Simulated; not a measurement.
{"formula": "Li2PbCdF8", "space_group": "Cmmm", "property": "refractive index and optical absorption", "method": {"name": "r²SCAN by independent particles, moved to HSE06's gap, without excitons, local fields, phonons or spin–orbit coupling", "program": "dft", "known_error": "In our tests on 54 crystals with direct gaps over 1.2 eV, it missed the refractive index measured below the gap by 3% on average, while Abbe numbers were about a quarter too high, and absorption near the edge was often only half the measured."}, "notes": ["If p, d or f levels of Pb form a band edge, spin–orbit coupling mixes them, which can brighten a weak or forbidden transition, though not one that parity forbids.", "The onsets share the error of HSE06's gap. In our tests on 31 oxides and halides of Zn, Cd, Ga, In, Ge, Sn or Sb, HSE06's gap was nearly always narrower than the measured one, by 0.55 eV on average.", "Coordinates of k are in the reciprocal axes of the conventional cell.", "The remaining notes are on the crystal's structure and ground state.", "The gap of a halide in r²SCAN is typically 25 to 35% too narrow, by our tests."], "structure": {"cell": {"a": 6.506, "b": 6.797, "c": 6.981}, "sites": [["Li", "4k", 0, 0, 0.2952], ["Pb", "2b", 0.5, 0, 0], ["Cd", "2c", 0.5, 0, 0.5], ["F", "4i", 0, 0.2014, 0], ["F", "4j", 0, 0.1887, 0.5], ["F", "8o", 0.291, 0, 0.2312]], "relaxed_in": "r²SCAN", "starting_structure": "a calculated one from the Alexandria database"}, "values": {"refractive_index_at_long_wavelengths": 1.54, "electronic_permittivity": 2.38, "refractive_index_at_589_nm": 1.56, "refractive_index_at_589_nm_by_polarisation": {"along a": 1.52, "along b": 1.59, "along c": 1.57}, "birefringence_at_long_wavelengths": 0.068, "birefringence_at_589_nm": 0.073, "abbe_number": 40, "onset_of_direct_absorption_at_1_per_μm_eV": 4.62, "onset_above_band_gap_eV": 0.66, "onset_of_direct_absorption_at_10_per_μm_eV": 5.42, "direct_absorption_at_589_nm_per_μm": 0, "efficiency_of_an_ideal_solar_cell_0.5_μm_thick_by_direct_absorption_percent": 0.0}, "ground_state": {"method": "r²SCAN", "program": "dft", "energy_above_hull_meV_per_atom": 73, "magnetic_order": "none"}, "notes_on_the_results": {"notes": ["Every transition is moved up by 1.33 eV, which makes the least direct gap 4.57 eV, as in HSE06. The band gap in HSE06 is 3.96 eV, and without phonons nothing is absorbed between the two.", "The transition across r²SCAN's least direct gap, at a point near k = (0, 0.25, 0), is weak: its Kane energy 2|p|²/m is 0.01 eV, as a mean over polarisations (0.00 along a, 0.04 along b and 0.00 along c). No transition at that point up to 3.0 eV higher has a mean Kane energy of 1 eV.", "The polarisations' onsets lie close together: their spread, from where one reaches 1 per μm to where all do, is 0.06 eV.", "Up to 12 eV, the mean ε₂, smoothed by 0.1 eV, has 5 peaks, of which the lowest in energy and the most prominent are 1.1 at 6.4 eV, 2.4 at 8.7 eV, 0.87 at 10.0 eV and 1.4 at 11.7 eV."]}, "run_times": {"this_property": ["HSE06 single point with band energies (12 atoms, 64 k-points, bands at 1 k-point): 14 s on 16 vCPUs (Intel Xeon).", "r²SCAN single point with independent-particle optics (12 atoms, 108 k-points, 83 bands, k·p interpolation between the k-points): 75 s on 4 vCPUs (Intel Xeon).", "r²SCAN single point with independent-particle optics (12 atoms, 108 k-points, 1 k-point for the optics, 19 empty bands): 21 s on 4 vCPUs (Intel Xeon).", "Together these used 10 vCPU-minutes."]}}